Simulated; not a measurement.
{"formula": "AgAu3S2", "space_group": "R-3m", "property": "band gap", "method": {"name": "HSE06, without phonons or spin–orbit coupling, but for the values that name the coupling", "program": "dft", "known_error": "In our tests on 80 compounds of Cu or Ag, HSE06 missed the measured gap by 0.35 eV on average, and was usually too narrow."}, "notes": ["HSE06's band edges were sought on its k-mesh, at points where the ground state's bands lie at or near their edges, and where its own levels pointed to a narrower gap. So a place that symmetry doesn't fix is usually taken from those bands, and is only rough.", "The change that spin–orbit coupling makes to the gap is from HSE06 made self-consistent with it.", "Coordinates of k are in the reciprocal axes of the conventional cell."], "caution": "The crystal's structure or ground state is in some doubt; see the notes after the results.", "values": {"band_gap_eV": 2.35, "gap_type": "indirect, but nearly direct", "valence_top_at": "Γ", "conduction_bottom_at": "near k = (0, 0.06, 0.11)", "least_direct_gap_eV": 2.37, "least_direct_gap_at": "Γ", "band_gap_with_spin_orbit_eV": 1.98, "gap_type_with_spin_orbit": "direct, or nearly so", "least_direct_gap_with_spin_orbit_eV": 1.98}, "structure": {"cell": {"a": 6.432, "c": 11.387}, "sites": [["Ag", "3a", 0, 0, 0], ["Au", "9e", 0.5, 0, 0], ["S", "6c", 0, 0, 0.2143]], "relaxed_in": "r²SCAN+rVV10", "starting_structure": "a calculated one, made by putting other elements into a structure from the Materials Project or the Crystallography Open Database and relaxing it with the learned potential PET-OMat"}, "ground_state": {"method": "r²SCAN+rVV10", "program": "dft", "energy_above_hull_meV_per_atom": 34, "band_gap_eV": 1.85, "band_gap_with_spin_orbit_eV": 1.54, "magnetic_order": "none"}, "notes_on_the_results": {"notes": ["At their nearest, the two edges' k-points lie 0.09 Å⁻¹ apart.", "The remaining notes are on the crystal's structure and ground state.", "The crystal's relaxation moved far from the starting structure."]}, "run_times": {"this_property": ["HSE06 single point with band energies, 2 runs (6 atoms): 11 s (32 k-points, bands at 1 k-point) and 17 s (72 k-points, bands at 5 k-points) on 16 vCPUs (AMD EPYC).", "HSE06+SOC single point with band energies (6 atoms, 32 k-points, bands at 1 k-point): 47 s on 16 vCPUs (AMD EPYC).", "Together these used 20 vCPU-minutes."]}}